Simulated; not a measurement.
{"formula": "RbP2IO8", "space_group": "C2/m", "property": "spin–orbit splittings at the band edges", "method": {"name": "r²SCAN with spin–orbit coupling", "program": "dft", "known_error": "In our tests on 11 semiconductors with no atom heavier than tellurium, r²SCAN's split-off energies were typically 5% under the measured ones (in Carrier and Wei, arXiv:cond-mat/0403409), while its gaps are usually too narrow, and its spin splittings have had only one test against measurement (Sakano et al., arXiv:1205.3005)."}, "notes": ["The bands, and so the gap, were made self-consistent with spin–orbit coupling, with no atom moved.", "The crystal has an inversion, which with time reversal keeps every level twofold, so no band's spins are split.", "Coordinates of k are in the reciprocal axes of the conventional cell.", "The remaining notes are on the crystal's structure and ground state.", "The gap in r²SCAN is typically 20 to 30% too narrow, by our tests.", "With spin–orbit coupling a gap in r²SCAN is usually too narrow, so it needn't be nearer the real one than the gap without."], "values": {"r²SCAN_gap_without_the_coupling_eV": 2.96, "r²SCAN_gap_with_the_coupling_eV": 2.69, "valence_top_at": "near k = (0.02, 0.4, 0.48)", "conduction_bottom_at": "zone-boundary point k = (0, 0, 0.5)", "valence_spin_splitting_meV": 0, "valence_spin_splitting_coefficient_α_eV_Å": 0, "conduction_spin_splitting_meV": 0, "conduction_spin_splitting_coefficient_α_eV_Å": 0}, "structure": {"cell": {"a": 8.272, "b": 5.333, "c": 8.547, "beta": 95.64}, "sites": [["Rb", "2a", 0, 0, 0], ["P", "4i", 0.3742, 0, 0.6992], ["I", "2c", 0, 0, 0.5], ["O", "4i", 0.2488, 0, 0.5492], ["O", "4i", 0.3094, 0, 0.854], ["O", "8j", 0.0152, 0.2639, 0.3201]], "relaxed_in": "r²SCAN", "starting_structure": "a calculated one from the Alexandria database"}, "ground_state": {"method": "r²SCAN", "program": "dft", "energy_above_hull_meV_per_atom": 32, "magnetic_order": "none"}, "notes_on_the_results": {"notes": ["Without the coupling, the conduction edge at the zone-boundary point k = (1, 0, −0.5) has three levels within 1.06 eV. With it, the second pair of levels there lies 1.03 eV higher than the first, and the third 1.50 eV higher. The closest fit to one threefold level has a split-off energy of 917 meV. That doesn't count as a value, since levels so far apart may be unrelated, and fit by chance.", "Without the coupling, the valence edge isn't a threefold level that lies clear of the other bands, so it gets no split-off energy."]}, "run_times": {"this_property": ["r²SCAN+SOC single point with band energies (12 atoms, 50 k-points, with a search for the band edges over many further k-points): 22 s on 16 vCPUs (Intel Xeon)."]}}